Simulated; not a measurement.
{"formula": "Na6Si3OS8", "space_group": "P2_1/c", "property": "relaxed structure and ground state", "method": {"name": "rVV10", "program": "VASP 6.6.1", "in_general": "The crystal is relaxed with density functional theory in VASP, a plane-wave PAW code, using rVV10, a nonlocal van der Waals functional, with spin. DFT starts from a learned potential's guess (PET-MAD or PET-OMat) where that lies near the starting structure, and from the starting structure too where the guess goes far. A few collinear magnetic orders are tried wherever a moment survives, and the relaxation keeps the starting symmetry unless such an order lowers it. All this is at 0 K, for perfectly ordered crystals, without zero-point energy, spin–orbit coupling or a Hubbard U. VASP gives the energies, forces and stresses, and our own optimiser moves the atoms and the cell, with the stress corrected for the finite cutoff."}, "structure": {"cell": {"a": 6.784, "b": 14.326, "c": 17.485, "beta": 112.31}, "sites": [["Na", "4e", 0.0072, 0.0754, 0.0883], ["Na", "4e", 0.0703, 0.6501, 0.8614], ["Na", "4e", 0.1037, 0.188, 0.3269], ["Na", "4e", 0.2731, 0.0622, 0.5274], ["Na", "4e", 0.3435, 0.5038, 0.2915], ["Na", "4e", 0.457, 0.1704, 0.9872], ["Si", "4e", 0.1939, 0.643, 0.6503], ["Si", "4e", 0.3056, 0.6434, 0.1234], ["Si", "4e", 0.4836, 0.2336, 0.1745], ["O", "4e", 0.1861, 0.7434, 0.1281], ["S", "4e", 0.0841, 0.5383, 0.1222], ["S", "4e", 0.1035, 0.1135, 0.8435], ["S", "4e", 0.2014, 0.2472, 0.0698], ["S", "4e", 0.2451, 0.6778, 0.3414], ["S", "4e", 0.2913, 0.5579, 0.573], ["S", "4e", 0.406, 0.1408, 0.2603], ["S", "4e", 0.419, 0.6365, 0.0277], ["S", "4e", 0.4423, 0.6255, 0.7759]], "relaxed_in": "rVV10", "starting_structure": "a measured one from the Crystallography Open Database", "before_relaxation": {"space_group": "P2_1/c", "cell": {"a": 6.801, "b": 14.341, "c": 17.514, "beta": 112.29}, "sites": [["Na", "4e", 0.0116, 0.0765, 0.0881], ["Na", "4e", 0.0699, 0.6512, 0.8616], ["Na", "4e", 0.1075, 0.186, 0.327], ["Na", "4e", 0.2742, 0.0625, 0.5278], ["Na", "4e", 0.3455, 0.5009, 0.2918], ["Na", "4e", 0.4573, 0.1704, 0.9873], ["Si", "4e", 0.1939, 0.6462, 0.6509], ["Si", "4e", 0.3045, 0.6436, 0.1243], ["Si", "4e", 0.4916, 0.2331, 0.1772], ["O", "4e", 0.186, 0.7423, 0.1277], ["S", "4e", 0.0889, 0.539, 0.1229], ["S", "4e", 0.0972, 0.1156, 0.8424], ["S", "4e", 0.2138, 0.2475, 0.0738], ["S", "4e", 0.2456, 0.6774, 0.3407], ["S", "4e", 0.2883, 0.5613, 0.5746], ["S", "4e", 0.4139, 0.1415, 0.2609], ["S", "4e", 0.4199, 0.6358, 0.0308], ["S", "4e", 0.4365, 0.6293, 0.7738]]}}, "values": {"volume_Å3_per_atom": 21.83, "density_g_per_cm3": 2.09, "formation_energy_eV_per_atom": -1.25, "band_gap_eV": 3.18, "least_direct_gap_eV": 3.26, "magnetic_order": "none"}, "measured": ["The calculation began from the structure of COD 7044187 (Wu et al., Dalton Trans., 2017, doi:10.1039/C7DT03125D)."], "notes_on_the_results": {"notes": ["Relaxed Na₆Si₃OS₈: space group P2_1/c, 72 atoms in the primitive cell, 21.83 Å³ per atom, 2.09 g/cm³", "Neighbours: Na1 has 6 S at 2.79 to 3.33 Å [NaS₆ octahedron, uneven bonds, angles 67 to 102°]. Na2 has 6 S (4 at 2.81 to 2.98 and 2 at 3.36 to 3.41 Å) [1 more S at 3.96 Å]. Na3 has 1 O at 2.51 Å, 5 S at 2.80 to 3.35 Å and 2 Si at 3.27 Å. Na4 has 6 S at 2.82 to 3.37 Å and 1 Si at 3.36 Å [NaS₆ octahedron, uneven bonds, angles 65 to 102°]. Na5 has 6 S at 2.72 to 2.95 Å [NaS₆ octahedron, angles 74 to 105°]. Na6 has 5 S at 2.83 to 2.93 Å [distorted NaS₅ square pyramid]. Si1 and Si2 have 1 O at 1.66 to 1.67 Å and 3 S at 2.09 to 2.22 Å [SiOS₃ tetrahedron, angles 104 to 117°]. Si3 has 4 S at 2.10 to 2.21 Å [SiS₄ tetrahedron, angles 105 to 118°]. O has 2 Si at 1.66 and 1.67 Å (151° apart) and 1 Na at 2.51 Å. S1 and S4 have 1 Si at 2.12 Å and 5 Na at 2.80 to 3.00 Å. S2 and S7 have 1 Si at 2.09 to 2.10 Å and 5 Na at 2.72 to 3.36 Å. S3 and S5 have 1 Si at 2.10 Å and 4 Na at 2.79 to 2.95 Å. S6 has 2 Si at 2.21 and 2.22 Å (105° apart) and 3 Na (1 at 2.80, 1 at 2.95 and 1 at 3.33 Å). S8 has 2 Si at 2.18 and 2.22 Å (105° apart) and 3 Na (1 at 2.87, 1 at 3.37 and 1 at 3.41 Å). The shortest Si–Si distance is 3.23 Å and Na–Na 3.55 Å.", "Formation energy: −1.250 eV per atom, from bcc Na (space group Im-3m), Si (space group Fd-3m), O₂ molecules and orthorhombic S₈ (space group Fddd).", "Magnetism: no moments survive from a start with parallel spins.", "Band gap (rVV10): 3.18 eV, indirect, from the zone-boundary point k = (0.5, 0, 0) to Γ. The least direct gap is 3.26 eV, at Γ. Here k is in the reciprocal axes of the conventional cell."]}, "run_times": {"this_calculation": ["The learned potential PET-MAD, first guess at the structure, which DFT may not use (72 atoms): 26 s on 4 vCPUs (AMD EPYC).", "VASP, rVV10 single point, 2 runs (72 atoms): 5.6 min (4 k-points, spin-polarised, light settings) and 10 min (16 k-points) on 32 vCPUs (Intel Xeon).", "The learned potential PET-OMat, finite-difference Hessian to precondition DFT's relaxation (72 atoms): 32 s on 4 vCPUs (AMD EPYC).", "VASP, rVV10 relaxation (72 atoms, 4 k-points, 4 steps): 15 min on 32 vCPUs (Intel Xeon).", "VASP, rVV10 single point with band energies (72 atoms, 8 k-points, bands at 67 k-points): 51 min on 32 vCPUs (Intel Xeon).", "Together these used 44 vCPU-hours."]}}